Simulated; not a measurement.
{"formula": "Mn2NiPtSb2", "space_group": "R3m", "property": "orbital make-up of the electronic states", "method": {"name": "r²SCAN, with Löwdin's projections of the states", "program": "our DFT code", "known_error": "In our tests on 61 crystals, our DFT code and VASP agreed within 0.05 eV on a centre and 1 point on a share nine times in ten, but another choice of orbitals often changes a share by 10 to 60% of itself, and typically moves a centre by 0.1 eV, or by 0.3 for an early metal's d and 0.7 for a metal's p."}, "notes": ["Our DFT code projects the states on free atoms' orbitals, made orthogonal by Löwdin's method, and our own script averages over energy, so counts and shares are approximate.", "A shell's centre is the mean energy of the middle 80% of its filled states, over all its element's atoms, and its marks are the means around their 10% and 90% points. Its count includes its share of the bonds, so a formally empty shell has one too.", "Energies are from the Fermi level, and states are counted down to −12 eV, or −17 for Sb 5s and Sb 5p. A shell may have gaps between its marks, so its centre is a mean and needn't be a level. Weight in a distant band can pull a mark far out, and the centre too.", "Densities of states are of both spins, and are converged to about 5%, except beside narrow peaks and in dips. Those at the Fermi level are averaged over about 0.1 eV, so beside a steep edge they take in its tail.", "The rest of the states lies in shells that aren't named, such as most elements' outer s, or in no orbital, as between the atoms. Most metals' empty p shells aren't projected on, so their neighbours' counts and shares take in part of that weight.", "These states are calculated without spin–orbit coupling, which would split Pt 5d and Sb 5p.", "The remaining notes are on the crystal's structure and ground state.", "r²SCAN can give a metal moments that are too large, or that the real one lacks, and can choose the wrong order.", "r²SCAN's large moments on Mn made several metals' volumes over 5% too large in our tests."], "values": {"filled_shells": {"Mn 3d": {"electrons_per_atom": 5.5, "centre_eV": -3.08, "lower_mark_eV": -4.7, "upper_mark_eV": -1.3}, "Ni 3d": {"electrons_per_atom": 9.0, "centre_eV": -2.14, "lower_mark_eV": -3.6, "upper_mark_eV": -1.1}, "Pt 5d": {"electrons_per_atom": 9.1, "centre_eV": -4.05, "lower_mark_eV": -5.7, "upper_mark_eV": -2.0}, "Sb 5s": {"electrons_per_atom": 1.7, "centre_eV": -10.14, "lower_mark_eV": -11.3, "upper_mark_eV": -4.4}, "Sb 5p": {"electrons_per_atom": 3.8, "centre_eV": -3.91, "lower_mark_eV": -6.3, "upper_mark_eV": -0.9}}, "states_at_the_fermi_level_per_eV_per_atom": 0.31, "mean_states_per_eV_per_atom_in_ranges_from_the_fermi_level": {"−1.5 to 0 eV": 0.63, "−0.3 to 0 eV": 0.34, "0 to 0.3 eV": 0.27, "0 to 1.5 eV": 0.28}, "shares_at_the_fermi_level_percent": {"Sb 5p": 34, "Mn 3d": 24, "Ni 3d": 13, "Pt 5d": 10, "Sb 5s": 4, "the rest": 14}, "states_at_the_fermi_level_per_eV_per_atom_of_its_element": {"Mn 3d": 0.23, "Ni 3d": 0.25, "Pt 5d": 0.19, "Sb 5s": 0.034, "Sb 5p": 0.32}}, "structure": {"cell": {"a": 4.27, "c": 21.103}, "sites": [["Mn", "3a", 0, 0, 0], ["Mn", "3a", 0, 0, 0.4919], ["Ni", "3a", 0, 0, 0.1198], ["Pt", "3a", 0, 0, 0.6207], ["Sb", "3a", 0, 0, 0.2395], ["Sb", "3a", 0, 0, 0.7492]], "relaxed_in": "r²SCAN", "starting_structure": "a calculated one from the Materials Project"}, "ground_state": {"method": "r²SCAN", "program": "our DFT code", "energy_above_hull_meV_per_atom": 11, "magnetic_order": "ferromagnetic"}, "notes_on_the_results": {"notes": ["Within 1.5 eV of the Fermi level the density of states, per eV and atom and averaged over about 0.1 eV, is highest (1.00) at −1.30 eV. Within 1.5 eV of the Fermi level it is lowest (0.17) at +0.80 eV."]}, "run_times": {"this_property": ["Our DFT code, r²SCAN single point with density of states (6 atoms, 10×10×10 k-mesh, 18×18×18 k-mesh for the density of states, spin-polarised): 88 s on 16 vCPUs (AMD EPYC)."]}}